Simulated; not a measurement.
{"formula": "TeO2", "space_group": "Ima2", "property": "spin–orbit splittings at the band edges", "method": {"name": "r²SCAN with spin–orbit coupling", "program": "dft", "known_error": "In our tests on 11 semiconductors with no atom heavier than tellurium, r²SCAN's split-off energies were typically 5% under the measured ones (in Carrier and Wei, arXiv:cond-mat/0403409), while its gaps are usually too narrow, and its spin splittings have had only one test against measurement (Sakano et al., arXiv:1205.3005)."}, "notes": ["The bands, and so the gap, were made self-consistent with spin–orbit coupling, with no atom moved.", "Coordinates of k are in the reciprocal axes of the conventional cell.", "The remaining notes are on the crystal's structure and ground state.", "The gap in r²SCAN is typically 20 to 30% too narrow, by our tests.", "With spin–orbit coupling a gap in r²SCAN is usually too narrow, so it needn't be nearer the real one than the gap without."], "structure": {"cell": {"a": 6.885, "b": 13.096, "c": 4.502}, "sites": [["Te", "4b", 0.25, 0.127, 0], ["Te", "4b", 0.25, 0.6437, 0.2071], ["O", "4b", 0.25, 0.5146, 0.517], ["O", "4b", 0.25, 0.7048, 0.5908], ["O", "8c", 0.0556, 0.148, 0.7104]], "relaxed_in": "r²SCAN", "starting_structure": "a calculated one from the Alexandria database"}, "values": {"r²SCAN_gap_without_the_coupling_eV": 3.22, "r²SCAN_gap_with_the_coupling_eV": 3.07, "valence_top_at": "near k = (0.31, 0.5, 0.5)", "conduction_bottom_at": "near k = (0.48, 0.45, 0.45)", "valence_spin_splitting_meV": 55, "conduction_spin_splitting_meV": 35}, "measured": ["Measured on TeO2 (α, P41212): optical gap 3.75 eV.", "Measured on TeO2 (amorphous): optical gap 3.79 eV (bulk glass).", "Measured on TeO2 (amorphous): optical gap 3.44 eV."], "ground_state": {"method": "r²SCAN", "program": "dft", "energy_above_hull_meV_per_atom": 34, "magnetic_order": "none"}, "notes_on_the_results": {"notes": ["Without the coupling, neither edge is a threefold level that lies clear of the other bands, so no split-off energy is given.", "Spins at the valence edge: the band's two branches lie 55 meV apart. The edge is a valley away from the k-points at which time reversal makes them meet, so it has no linear coefficient. Of such points the band comes nearest to the edge at the zone-boundary point k = (0, 0.5, 0.5), 91 meV lower, near which its branches part by 2αk, with α of 0.15 eV Å along [1 0 0] and next to nothing across it.", "Spins at the conduction edge: the band's two branches lie 35 meV apart. The edge is a valley away from the k-points at which time reversal makes them meet, so it has no linear coefficient. Of such points the band comes nearest to the edge at the zone-boundary point k = (0.5, 0, 0.5), 63 meV higher, near which its branches part by 2αk, with α of 0.74 eV Å roughly along [1 0 3], 0.14 along [1 0 −1], and next to nothing at right angles to both.", "The remaining notes are on the crystal's structure and ground state.", "The crystal lies 34 meV per atom above another structure of this formula, a measured one (COD 1530871) in space group P4_32_12."]}, "run_times": {"this_property": ["r²SCAN+SOC single point with band energies (12 atoms, 48 k-points, with a search for the band edges over many further k-points): 31 s on 16 vCPUs (AMD EPYC)."]}}